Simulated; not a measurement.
{"formula": "Al8SbAs7", "space_group": "F-43m", "property": "a dopant's or impurity's charge states, levels and formation energy", "of": {"defect": "interstitial B"}, "series": ["Guests between the atoms in Al8SbAs7 (F-43m)", "B between the atoms in different crystals"], "results": {"r²SCAN": {"method": {"name": "r²SCAN supercell at one k-point, searched from several starting structures in PBEsol, corrected for its size, and set against HSE06's band edges, with the energies of the states that are stable or nearly so from a larger supercell of 128 atoms at four k-points", "program": "VASP 6.6.1 for the supercells and the alignment of the band edges, and our DFT code for the host's permittivities, gap in HSE06 and competing phases, with our own scripts for the search, the relaxations and the size correction", "known_error": "As it's run here, against 10 measured levels of interstitials (all in Si or Ge), this method was 0.08 eV off on average, or 7% of the gap (18% at worst), where guessing mid-gap is 27% off. Any that it didn't find in the gap (2) count as at its edge. That passed our mark. The tests of the method as it's run here weren't blind: the calculation, and our rules for which values count, were refined after results on those cases had been seen, though nothing was fitted to them. Formation energies were checked only for 8 interstitial 3d metals in Si, and were 0.43 eV (16%) from measured ones on average, and mostly too low.", "formation_energies": "They are VASP's, all raised by 0.02 eV, which is our DFT code's difference from it on single points at a charge of +1, each with its own elements. That is because VASP's PAW files here are lighter."}, "values": {"host_band_gap_in_HSE06_eV": 1.65, "stable_charges": [1, 0, -1], "further_charges_may_be_stable": true, "transition_levels": [{"charges": "+1/0", "above_valence_band_eV": 1.28, "below_conduction_band_eV": 0.38}, {"charges": "0/-1", "above_valence_band_eV": 1.29, "below_conduction_band_eV": 0.36}], "formation_energy_with_fermi_level_at_valence_band_top_eV": {"+1": 3.02, "0": 4.3, "-1": 5.59, "-2": 8.13, "-3": 9.74}, "formation_energy_with_fermi_level_in_mid_gap_eV": 3.85, "growth_for_these_energies": {"favours_the_defect": "most", "chemical_potentials_from_elements_at_0_K_eV": {"B": -0.05}, "in_equilibrium_with": ["the phases into which the crystal would decompose, in its place", "solid Al₂₃B₅₀ from the Materials Project", "solid B₆As from the Materials Project", "solid AlAs from the Materials Project"]}, "unpaired_electrons": {"+1": 0, "0": 1, "-1": 0}, "capture_of_a_carrier": {"check_of_the_relaxation_energy": {"method": "r²SCAN in VASP, on its own structures, corrected for each cell's size", "in_the_first_supercell_at_one_k_point_eV": 0.9, "in_128_atoms_with_four_k_points_eV": 0.79, "note": "If the defect's level is nearly degenerate, those four can hide a real Jahn–Teller distortion, and that cell's value may itself be too low."}, "charge_before": 0, "captures": "hole", "zero_phonon_line_eV": 1.28, "relaxation_energy_eV": 0.9, "mean_phonon_energy_meV": null, "huang_rhys_factor": null, "classical_barrier_to_nonradiative_capture_eV": null, "emission_peak_if_radiative_eV": null, "emission_width_at_300_K_eV": null}}, "bader_charges": {"method": "Bader's partition of r²SCAN's density in our DFT code, on VASP's structures and spins, in units of e. They are usually much smaller than formal charges.", "by_the_cell's_charge": {"+3": {"guest": -2.51, "nearest_neighbours": [{"element": "Al", "count": 4, "mean_charge": 2.11, "in_the_perfect_crystal": 2.07}, {"element": "Sb", "count": 1, "mean_charge": 0.52, "in_the_perfect_crystal": -1.96}]}, "+1": {"guest": -2.71, "nearest_neighbours": [{"element": "Al", "count": 4, "mean_charge": 2.08, "in_the_perfect_crystal": 2.07}, {"element": "Sb", "count": 1, "mean_charge": 0.22, "in_the_perfect_crystal": -1.96}]}, "0": {"guest": -1.2, "nearest_neighbours": [{"element": "Al", "count": 3, "mean_charge": 2.1, "in_the_perfect_crystal": 2.07}, {"element": "As", "count": 2, "mean_charge": -1.59, "in_the_perfect_crystal": -2.09}]}, "−1": {"guest": -1.63, "nearest_neighbours": [{"element": "Al", "count": 4, "mean_charge": 2.1, "in_the_perfect_crystal": 2.07}, {"element": "As", "count": 2, "mean_charge": -1.68, "in_the_perfect_crystal": -2.09}]}}}, "second_code": {"method": "Our DFT code repeated the stable states in r²SCAN as single points on VASP's structures and spins, with its own PAW files and its own energies of the elements. It then searched each for a lower electronic state, with the spin free and the atoms held. The structures, the band edges, any change in a larger supercell and any hydrogen-like estimate are taken from the first calculation, so those aren't checked.", "levels_above_valence_band": {"(+1/0)": {"VASP_eV": 1.28, "dft_eV": 1.27, "difference_as_percent_of_the_gap": -0.2}, "(0/−1)": {"VASP_eV": 1.29, "dft_eV": 1.3, "difference_as_percent_of_the_gap": 0.2}}, "formation_energy_from_the_elements_in_mid_gap": {"VASP_eV": 3.78, "dft_eV": 3.8, "difference_as_percent": 0.4}, "search_by_charge": {"+3": "It found no state more than 0.05 eV lower.", "+1": "It found no state more than 0.05 eV lower.", "0": "It found no state more than 0.05 eV lower.", "−1": "It found no state more than 0.05 eV lower."}}, "g0w0": {"method": "Our DFT code ran G₀W₀ from r²SCAN, without spin–orbit coupling, on the host's own cell, with a k-mesh of 2×2×2, and on the defect's closed shells, with the supercell's 64 sites and one k-point. A closed shell's quasiparticle gives the level with the atoms held, and our own code corrects that for the cell's size, taking its charge as a point. VASP's energy of the relaxation that follows is added where an electron leaves, and subtracted where one arrives. A level that takes several electrons at once is the mean of its steps. These levels weren't converged in the cell's size or checked against measurements, and a d or f level can depend strongly on the functional from which G₀W₀ starts.", "host's_gap_eV": 1.96, "levels": {"(+1/0)": {"r²SCAN's_level_as_percent_of_HSE06's_gap": 77, "G₀W₀'s_level_above_its_valence_band_eV": 1.45, "as_percent_of_its_gap": 74, "steps": [{"from_charge": 1, "to_charge": 0, "G₀W₀'s_level_with_the_atoms_held_eV": 1.85, "r²SCAN's_relaxation_energy_eV": 0.26, "change_in_a_larger_supercell_eV": -0.13, "doubt": "The guest has a host atom's site at a charge of +1 but not at 0, so this relaxation energy includes that rearrangement."}]}, "(0/−1)": {"r²SCAN's_level_as_percent_of_HSE06's_gap": 78, "G₀W₀'s_level_above_its_valence_band_eV": 1.38, "as_percent_of_its_gap": 70, "steps": [{"from_charge": -1, "to_charge": 0, "G₀W₀'s_level_with_the_atoms_held_eV": 1.03, "r²SCAN's_relaxation_energy_eV": 0.37, "change_in_a_larger_supercell_eV": -0.02}]}}}}, "HSE06": {"method": {"name": "HSE06 supercell at one k-point, with the atoms relaxed from where r²SCAN left them after a search in PBEsol, and corrected for its size, with r²SCAN's changes of energy in a larger supercell of 128 atoms at four k-points", "program": "Our DFT code, after the semilocal runs in VASP 6.6.1, with our own scripts for the search, the relaxations and the size correction", "known_error": "As it's run here, against 9 measured levels of interstitials (all in Si or Ge), this method was 0.13 eV off on average, or 12% of the gap (28% at worst), where guessing mid-gap is 26% off. Any that it didn't find in the gap (2) count as at its edge. That missed our pass mark, since it lacked over a fifth of the levels. It gave no value for 1 more. The tests of the method as it's run here weren't blind: the calculation, and our rules for which values count, were refined after results on those cases had been seen, though nothing was fitted to them."}, "values": {"host_band_gap_eV": 1.66, "stable_charges": null, "transition_levels": [{"charges": "+3/+1", "above_valence_band_eV": null, "below_conduction_band_eV": null}, {"charges": "+1/-1", "above_valence_band_eV": 1.28, "below_conduction_band_eV": 0.38}]}}, "DD-RSH-CAM": {"method": {"name": "DD-RSH-CAM supercell at one k-point, with the atoms relaxed from where r²SCAN left them after a search in PBEsol, and corrected for its size, with r²SCAN's changes of energy in a larger supercell of 128 atoms at four k-points", "program": "Our DFT code, after the semilocal runs in VASP 6.6.1, with our own scripts for the search, the relaxations and the size correction", "known_error": "As it's run here, against 9 measured levels of interstitials (all in Si or Ge), this method was 0.23 eV off on average, or 20% of the gap (54% at worst), and mostly too high, where guessing mid-gap is 26% off. Any that it didn't find in the gap (2) count as at its edge. That missed our pass mark, since it lacked over a fifth of the levels. It gave no value for 1 more. The tests of the method as it's run here weren't blind: the calculation, and our rules for which values count, were refined after results on those cases had been seen, though nothing was fitted to them."}, "values": {"host_band_gap_eV": 1.78, "stable_charges": null, "transition_levels": [{"charges": "+3/+1", "above_valence_band_eV": null, "below_conduction_band_eV": null}, {"charges": "+1/-1", "above_valence_band_eV": 1.36, "below_conduction_band_eV": 0.42}]}}}, "formation_energy_from_the_elements_in_mid_gap": {"about": "The guest comes from its element at 0 K, and any atom that it replaces returns to its own, so no compound limits their chemical potentials. The Fermi level is in the middle of HSE06's gap, and each method has its own lowest charge there. The elements have r²SCAN's structures and magnetic orders in each method, but for weak moments and moves worth under 0.05 eV, and any change that r²SCAN found in a larger supercell is added in each. Unless it's noted otherwise, the r²SCAN and rev-vdW-DF2 values are VASP's, shifted by our DFT code's difference from it on single points in r²SCAN. The HSE06 value comes from the same code and supercells as its levels, with no dispersion forces. The rev-vdW-DF2 value comes from single points in VASP on r²SCAN's structures and spins, at each charge within 0.5 eV of the lowest in r²SCAN. HSE06's and rev-vdW-DF2's formation energies haven't been checked against measurements.", "r²SCAN": {"program": "VASP, shifted towards our DFT code", "charge": 1, "energy_eV": 3.8}, "HSE06": {"no_value": "It isn't settled in this method."}, "rev-vdW-DF2": {"program": "VASP, shifted towards our DFT code", "charge": 1, "energy_eV": 3.35}, "agreement": {"on_the_sign": "they agree", "spread_eV": 0.45, "spread_as_percent_of_the_mean_size": 13}}, "explaining_quantities": {"about": "These are for the first supercell, and the charges that came out stable, except those whose energy is only an estimate. Each functional relaxes from the last one's structure, and stops once it's predicted to gain under 8 meV more (16 in r²SCAN, after its first step), so distances may be a few hundredths of an Å off its own minimum, or still the last one's. One k-point can split bonds that should be equal, by as much as 6% for a soft centre in a narrow gap, and so a splitting of that size doesn't show a real distortion. A guest's move off its site may be false too. Orbitals are Kohn–Sham ones at the supercell's one k-point, which misses the band edges, and count from that functional's own valence-band top with no correction for the cell's charge, so they aren't transition levels. The nearest atoms needn't all be bonded.", "host_band_edges_on_r²SCAN's_structure_with_the_mean_potentials_aligned": {"r²SCAN": {"valence_band_top_eV": 0.0, "conduction_band_bottom_eV": 1.37}, "HSE06": {"valence_band_top_eV": -0.25, "conduction_band_bottom_eV": 1.4}}, "host_static_permittivity_in_r²SCAN_principal_values": [10.5, 10.5, 10.5], "r²SCAN": {"moments_and_shares": "within VASP's atomic spheres", "by_charge": {"+3": {"is_settled": false, "nearest_atoms_Å": {"Al": [2.15, 2.22, 2.22, 2.23], "Sb": [2.3]}, "largest_move_of_a_host_atom_Å": 2.96, "the_cell's_moment_μB": 0, "highest_filled_orbital": {"eV": -0.24, "percent_on_the_guest": 2}, "lowest_empty_orbital": {"eV": 0.94, "percent_on_the_guest": 4}}, "+1": {"nearest_atoms_Å": {"Al": [2.07, 2.18, 2.18, 2.24], "Sb": [2.32]}, "largest_move_of_a_host_atom_Å": 2.41, "the_cell's_moment_μB": 0, "highest_filled_orbital": {"eV": 0.0, "percent_on_the_guest": 6}, "lowest_empty_orbital": {"eV": 1.52, "percent_on_the_guest": 4}}, "0": {"nearest_atoms_Å": {"Al": [2.1, 2.23, 2.3], "As": [2.17, 2.26]}, "largest_move_of_a_host_atom_Å": 0.4, "the_cell's_moment_μB": 1, "moment_on_the_guest_μB": 0.25, "highest_filled_orbital": {"eV": 0.44, "percent_on_the_guest": 30}, "lowest_empty_orbital": {"eV": 1.28, "percent_on_the_guest": 33}}, "-1": {"nearest_atoms_Å": {"Al": [2.07, 2.21, 2.34, 2.4], "As": [2.24, 2.31]}, "largest_move_of_a_host_atom_Å": 0.75, "the_cell's_moment_μB": 0, "highest_filled_orbital": {"percent_on_the_guest": 28}, "lowest_empty_orbital": {"eV": 1.94}}}}, "HSE06": {"moments_and_shares": "Hirshfeld's and Voronoi's, in our DFT code", "by_charge": {"+3": {"is_settled": false, "nearest_atoms_Å": {"Al": [2.15, 2.21, 2.22, 2.23], "Sb": [2.3]}, "largest_move_of_a_host_atom_Å": 2.97, "the_cell's_moment_μB": 0, "highest_filled_orbital": {"eV": -0.25, "percent_on_the_guest": 2}, "lowest_empty_orbital": {"eV": 1.33, "percent_on_the_guest": 4}}, "+1": {"is_settled": false, "nearest_atoms_Å": {"Al": [2.07, 2.18, 2.18, 2.24], "Sb": [2.31]}, "largest_move_of_a_host_atom_Å": 2.41, "the_cell's_moment_μB": 0, "highest_filled_orbital": {"eV": 0.03, "percent_on_the_guest": 5}, "lowest_empty_orbital": {"eV": 1.88, "percent_on_the_guest": 3}}, "-1": {"is_settled": false, "nearest_atoms_Å": {"Al": [2.07, 2.22, 2.34, 2.41], "As": [2.24, 2.3]}, "largest_move_of_a_host_atom_Å": 0.74, "the_cell's_moment_μB": 0, "highest_filled_orbital": {"eV": 0.63, "percent_on_the_guest": 22}, "lowest_empty_orbital": {"eV": 2.26, "percent_on_the_guest": 3}}}}, "DD-RSH-CAM": {"moments_and_shares": "Hirshfeld's and Voronoi's, in our DFT code", "by_charge": {"+3": {"is_settled": false, "nearest_atoms_Å": {"Al": [2.15, 2.21, 2.21, 2.23], "Sb": [2.3]}, "largest_move_of_a_host_atom_Å": 2.96, "the_cell's_moment_μB": 0, "highest_filled_orbital": {"eV": -0.26, "percent_on_the_guest": 2}, "lowest_empty_orbital": {"eV": 1.47, "percent_on_the_guest": 3}}, "+1": {"is_settled": false, "nearest_atoms_Å": {"Al": [2.07, 2.18, 2.18, 2.23], "Sb": [2.31]}, "largest_move_of_a_host_atom_Å": 2.4, "the_cell's_moment_μB": 0, "highest_filled_orbital": {"eV": 0.01, "percent_on_the_guest": 5}, "lowest_empty_orbital": {"eV": 2.01, "percent_on_the_guest": 3}}, "-1": {"is_settled": false, "nearest_atoms_Å": {"Al": [2.08, 2.22, 2.34, 2.41], "As": [2.24, 2.3]}, "largest_move_of_a_host_atom_Å": 0.75, "the_cell's_moment_μB": 0, "highest_filled_orbital": {"eV": 0.63, "percent_on_the_guest": 22}, "lowest_empty_orbital": {"eV": 2.38, "percent_on_the_guest": 3}}}}}, "structure": {"host": {"relaxed_in": "r²SCAN", "relaxed_by": "our DFT code", "cell": {"a": 11.485}, "sites": [["Al", "16e", 0.13, 0.13, 0.13], ["Al", "16e", 0.6246, 0.6246, 0.6246], ["Sb", "4a", 0, 0, 0], ["As", "4b", 0.5, 0.5, 0.5], ["As", "24g", 0.5005, 0.25, 0.25]], "starting_structure": "an ordered model of a disordered alloy, made by putting other elements into a structure from the Materials Project or the Crystallography Open Database and relaxing it with the learned potential PET-OMat"}, "defect_in_r²SCAN": {"supercell_vectors_Å": [[0.0, 11.485, 0.0], [-11.485, 0.0, 0.0], [0.0, 0.0, 11.485]], "the_16_nearest_atoms_from_the_guest_by_charge_Å": {"+3, not settled": [["Al", 1.29, -1.22, 1.22], ["Al", 1.07, 1.51, 1.21], ["Al", 1.07, -1.21, -1.51], ["Al", -1.3, 1.28, -1.29], ["Sb", -1.61, -1.16, 1.17], ["As", 2.69, 0.07, 2.77], ["As", 2.7, -2.77, -0.07], ["As", 2.68, 0.07, -2.89], ["As", -0.12, -2.78, 2.78], ["As", 2.68, 2.89, -0.06], ["As", -0.17, -2.8, -2.89], ["As", -0.18, 2.89, 2.8], ["As", -0.13, 2.85, -2.85], ["As", -2.9, 0.05, -2.81], ["As", -2.9, 2.81, -0.06], ["As", -3.12, 0.12, 2.9]], "+1": [["Al", 0.8, -1.34, 1.36], ["Al", 1.11, 1.39, 1.27], ["Al", 1.12, -1.27, -1.38], ["Al", -1.32, 1.28, -1.28], ["Sb", -2.12, -0.67, 0.67], ["As", 2.66, -0.07, 2.84], ["As", 2.66, -2.84, 0.07], ["As", 2.74, -0.03, -2.78], ["As", 2.73, 2.78, 0.03], ["As", -0.08, 2.79, -2.79], ["As", -0.11, -2.87, -2.8], ["As", -0.12, 2.81, 2.87], ["As", -2.9, -0.04, -2.79], ["As", -2.89, 2.79, 0.04], ["As", 0.07, -2.98, 2.98], ["As", -3.03, 0.04, 3.04]], "0": [["Al", 0.68, -1.91, 0.56], ["As", -0.54, -0.08, 2.1], ["Al", 0.4, 1.18, -1.85], ["As", 2.18, -0.15, -0.59], ["Al", -1.89, 1.24, 0.42], ["As", -0.77, 3.04, -0.77], ["Al", -2.0, -1.51, -2.04], ["As", -0.75, -3.25, -0.81], ["As", -3.56, -0.13, -0.75], ["As", -0.71, -0.14, -3.6], ["Al", 0.83, 1.35, 3.61], ["Al", 3.65, 1.32, 0.78], ["As", 2.19, 2.78, 2.13], ["Al", 0.75, 4.25, 0.72], ["Al", -2.12, -1.58, 3.51], ["Sb", 2.23, -3.07, 2.22]], "-1": [["Al", 0.73, -0.65, 1.83], ["Al", 0.53, 1.64, -1.38], ["As", -0.46, -2.19, -0.06], ["As", 2.26, 0.47, 0.05], ["Al", -1.44, 1.45, 1.15], ["Al", -1.79, -0.65, -1.47], ["As", -0.66, 0.59, -3.23], ["As", -0.6, 0.65, 3.33], ["As", -3.41, 0.53, -0.04], ["As", -0.54, 3.43, -0.02], ["Al", 3.72, -0.9, -1.42], ["Al", 0.91, -3.72, -1.46], ["As", 2.3, -2.28, -2.9], ["Al", -1.97, -3.64, 1.42], ["Sb", 2.33, -2.36, 2.9], ["Al", 3.67, 1.99, 1.48]]}}}, "notes": {"on all the methods": ["Charges from +3 to −3 were calculated, in a supercell of 64 atoms whose images lie 11.5 Å apart. There, at one mean-value k-point, away from Γ, VASP relaxed 243 defect structures with PBEsol, and then, with r²SCAN, the best at each charge that the defect held. A relaxation stops, often at its first step in the second functional, once it is predicted to gain under 4 meV more in the first or 8 meV in the second (16 after its first step), and that gain is counted. One that runs out of steps may have up to 50 meV left. The size correction (after Kumagai and Oba) uses a static permittivity of 10.5. Of the structures in PBEsol, 120 began from random places, at charges of +3, +2, +1, 0 and −1, and 17 of these came to no usable end. An earlier best structure at each such charge was also relaxed further in PBEsol, towards a tolerance of 0.2 meV. Where PBEsol left other forms near the best there, the lowest few were relaxed in r²SCAN too. Last, 14 in PBEsol began from the best structure of a nearby charge, which led to a lower state at a charge of +3, +2 and +1. That stage, with its finds carried to nearby charges, lowered the first supercell's own state by 1.02 eV at +3, 0.51 eV at +2 and 0.49 eV at +1. Since the first supercell's size can decide between close structures, six more of them, at charges of 0 and −1, were relaxed in r²SCAN in a larger one too. So were two that came of relaxing a winner's structure at a nearby charge in the first supercell, at charges of 0 and −1. For the charge 0 such a structure lies 0.23 eV (14% of HSE06's gap) below the earlier choice there, and 0.15 eV below it in the first supercell. It takes that one's place in both cells. For the charge −1 such a structure lies 0.31 eV (19% of HSE06's gap) below the earlier choice there, and 0.16 eV below it in the first supercell. It takes that one's place in both cells. A structure that was replaced didn't go on to the hybrids, in which it could be the lower.", "Only its likeliest places and some random ones were calculated, so a lower one may have been missed.", "A guest that takes a host atom's site, and leaves that atom between the others, can count as this defect too, but the search often misses such forms. The values aren't compared with those of the two as separate defects, which may cost less.", "At a charge of +3 and +1 it has in effect taken one Sb's site in the first supercell, so the atom without a site is the host's.", "Only the nearest neighbours are listed, so longer bonds may be left out.", "Every value leaves out spin–orbit coupling, which in r²SCAN narrows the host's gap by 0.13 eV (9%).", "The host was relaxed with its symmetry kept. On a coarser k-mesh that both codes took, VASP's gap with the supercell's PAW files differs from our DFT code's in HSE06 by +0.020 eV (+1.2%), and in DD-RSH-CAM by +0.085 eV (+4.8%). The conduction-band bottom is set by our DFT code's gap, so depths below it from VASP's cells would change by as much against VASP's own.", "DD-RSH-CAM's share of exact exchange comes from the electronic permittivity in r²SCAN, and wasn't made self-consistent. Fitted to the screening in the random-phase approximation on r²SCAN's bands, its inverse range is 1.18 Å⁻¹.", "The search can still miss a lower structure. In 91 settled defects of a random sample, twelve further random starting structures at each charge that they held lowered the least energy at some Fermi level by over 0.1 eV in 11, in r²SCAN's first supercell. The median of those falls was 0.4 eV (17% of the gap), and the largest 1.9 eV. Counting unstable charges too, 27 of 424 states fell by over 0.1 eV. This record's search had one more round than was tested there, and how often that still misses a structure wasn't measured.", "At a charge of +1, the search's last stage replaced its earlier state, for a gain of under 0.5 eV. That earlier state could still be the lower in a larger supercell or a hybrid.", "To scale any error here, 0.1 eV is 6% of this crystal's gap in HSE06. The tests and other runs of ours that the methods' notes cite mostly used earlier builds of the programs."], "on r²SCAN": ["Aligned by the mean electrostatic potential, HSE06's valence-band top lies 0.25 eV below r²SCAN's, and its conduction-band bottom 0.03 eV above r²SCAN's, whose gap is 1.37 eV with the supercell's settings. Unless it is said below, a deep level stays put while those edges move, so its depth changes by that edge's shift.", "With r²SCAN, VASP also relaxed the states that are stable or nearly so in a larger supercell, of 128 atoms whose images lie 16.2 Å apart, and corrected them likewise. That changed their energies by +0.33 eV at +3, +0.26 eV at +2, +0.16 eV at +1, +0.03 eV at 0 and +0.01 eV at −1. In that cell they and the perfect crystal were last relaxed with four k-points in place of one, which by itself changed their energies by up to 0.05 eV. The results include those changes, while the structures and the relaxation that follows a capture are the first cell's. Any other charge takes the change of the nearest one that was repeated, or of that one's earlier structure where the larger cell chose another. Counting from the valence-band top, and with the structures that the larger cell chose, the first cell alone gave (+3/+1) at 0.31 eV; (+1/−1) at 1.36 eV. Not all of that is settled. A still larger cell might move (+1/0) and the formation energy by up to as much again, either way.", "At a charge of +3, it has 4 Al at 2.15 to 2.23 Å and 1 Sb at 2.30 Å, and one Al atom has moved 3.0 Å off its site, and one As and one Sb have formed a bond of 2.64 Å. At a charge of +1, it has 4 Al at 2.07 to 2.24 Å and 1 Sb at 2.32 Å, and one Al atom has moved 2.4 Å off its site, and one As and one Sb have formed a bond of 2.64 Å. At a charge of 0, with one unpaired electron and 50% of the atoms' spin on one B, it has 3 Al at 2.10 to 2.30 Å and 2 As at 2.17 to 2.26 Å. At a charge of −1, it has 4 Al at 2.07 to 2.40 Å and 2 As at 2.24 to 2.31 Å, and one Al atom has moved 0.7 Å towards it.", "These energies put the crystal 20 meV per atom above its competing phases of other formulas, which is within the functional's error, so it is taken as level with them, which narrows the chemical potentials' range or fixes them. From its element at 0 K, whatever else that would form, it costs 0.05 eV less.", "At a charge of 0 the defect can capture a hole from the valence-band top, which frees 1.28 eV. The atoms then rearrange, by 30.9 amu^½ Å in mass-weighted distance, and give 0.90 eV to phonons, so the emission peaks at 0.37 eV. Of that relaxation, 0.09 eV is the correction for the cell's size, mostly for the ions' polarisation beyond it. The motion and its forces are only those within the cell. An atom moves by 1.5 Å or more, even to the nearest copy of the final structure. Any error in HSE06's gap passes into these energies. So this capture's relaxation probably includes a step from one well to another, which one pair of parabolas doesn't describe, and no phonon energy, Huang–Rhys factor, barrier or width is given. The two charges' structures weren't found in matching places and orientations, and copies that are alike in the crystal can differ in energy in this supercell at its one k-point. So the final state was relaxed again from its copy nearest the initial structure, and ended 0.18 eV higher. The relaxation above is to the state as first found, and is unsure by at least that difference, which is 20% of it. By these energies so much of what the capture frees goes to phonons that it would hardly give light, so its peak is only for information. In our tests of an earlier version of this method in GaN, emission peaks were 0.15 to 0.9 eV too low, or 4 to 26% of its gap. The guest has a host atom's site at a charge of +1 but not at 0, so the zero-phonon line and any relaxation energy include that rearrangement, which a capture may not bring about.", "At a charge of +3, but for the move of the valence-band top to HSE06's, holes are bound hardly more deeply than in the perfect crystal, if at all, and may lie on the host. So that charge isn't counted. Whether a charge more positive than +1 is stable isn't known, since that turns on an energy that this method can't give.", "These numbers aren't settled, and are only for information. With the Fermi level at the valence-band top, the formation energy came out at 2.57 eV at a charge of +3 and 2.93 eV at +2. Counted from the valence-band top, the runs put the level (+3/+1) at 0.23 eV.", "The charge 0 is stable by only 0.01 eV, which is within this method's error, so it may not be stable at all.", "The chemical potentials rest on energies at 0 K in r²SCAN, by our DFT code, of the elements, the host and any competing phases, each relaxed within its symmetry and searched for lower magnetic states in small cells. Those phases were picked from lists of known and predicted crystals by earlier calculations and learned potentials' estimates, so one may have been missed. Unmeasured cells that seem to be only the host with a little of the guest weren't counted.", "The potentials depend on a compound of which our lists have no measured structure. If it isn't really so stable, the defect would usually cost less."], "on HSE06": ["Our DFT code then relaxed the perfect cell and seven of the defect's structures in HSE06, on the same lattice. The perfect cell's atoms moved by up to 0.01 Å, which gained 0.00 eV, and the defect's structures were given the same moves beforehand. The valence-band top and the gap of 1.66 eV are HSE06's by our DFT code for the crystal's own cell, whose atoms were relaxed likewise, but on a k-mesh and with its symmetry kept. That widened the gap by 0.01 eV.", "The study in r²SCAN has these doubts. At a charge of +3, but for the move of the valence-band top to HSE06's, holes are bound hardly more deeply than in the perfect crystal, if at all, and may lie on the host. So that charge isn't counted. Whether a charge more positive than +1 is stable isn't known, since that turns on an energy that this method can't give. The hybrid started only from its structures, so a level beside a charge of +3 isn't settled here either.", "At each structure's end our DFT code searched for a lower electronic state, with the net spin free. The atoms were held in that search, so it can miss a state that is lower only once they have moved. For the states that count it found none more than 0.03 eV lower.", "With r²SCAN, VASP also relaxed the states that are stable or nearly so in a larger supercell, of 128 atoms whose images lie 16.2 Å apart, and corrected them likewise. That changed their energies by +0.33 eV at +3, +0.26 eV at +2, +0.16 eV at +1, +0.03 eV at 0 and +0.01 eV at −1. In that cell they and the perfect crystal were last relaxed with four k-points in place of one, which by itself changed their energies by up to 0.05 eV. HSE06 wasn't run in that cell, and its energies at those charges are given the same changes. A still larger cell might move a level by up to as much again, either way. Any other charge takes the change of the nearest one that was repeated, or of that one's earlier structure where the larger cell chose another.", "As the Fermi level rises through the gap, the defect's charge seems to go from +3 to +1, then −1. (+3/+1) isn't settled, and came out 0.18 eV above the valence-band top and 1.48 eV below the conduction-band bottom. It takes more than one electron at once (negative U), and there the charge +2 lies 0.20 eV higher. (+1/−1) lies 1.28 eV above the valence-band top and 0.38 eV below the conduction-band bottom. It takes more than one electron at once, but there the charge 0 lies 0.10 eV higher, so near that a negative U isn't shown.", "Counting from the valence-band top, the study from r²SCAN's energies, in HSE06's gap of 1.65 eV on r²SCAN's structure, has (+3/+1) at 0.23 eV; (+1/0) at 1.28 eV; (0/−1) at 1.29 eV. Not all of that study's levels are settled.", "At a charge of +3, it has 4 Al at 2.15 to 2.23 Å and 1 Sb at 2.30 Å, and one Al atom has moved 3.0 Å off its site, and one As and one Sb have formed a bond of 2.62 Å. At a charge of +1, it has 4 Al at 2.07 to 2.24 Å and 1 Sb at 2.31 Å, and one Al atom has moved 2.4 Å off its site, and one As and one Sb have formed a bond of 2.62 Å. At a charge of −1, it has 4 Al at 2.07 to 2.41 Å and 2 As at 2.24 to 2.30 Å, and one Al atom has moved 0.7 Å towards it.", "At a charge of −3 it can rearrange, but the best such structure that was found misses being stable by 0.68 eV where it comes nearest: it has 4 Al at 2.06 to 2.16 Å, and one As atom has moved 2.7 Å away from it, and two As have formed a bond of 2.52 Å.", "The defect's own relaxation in HSE06 gained 0.01 eV at +3, 0.01 eV at +2, 0.01 eV at +1, 0.01 eV at 0, 0.01 eV at −1, 0.01 eV at −2 and 0.04 eV at −3.", "The following capture's numbers are only for information, and aren't settled, since one of its two states isn't counted as stable. At a charge of −1 the defect can capture a hole from the valence-band top, which frees 1.19 eV. The atoms then move, by 6.3 amu^½ Å in mass-weighted distance, and give 0.35 eV to phonons, so the emission peaks at 0.83 eV. Of that relaxation, 0.03 eV is the correction for the cell's size, mostly for the ions' polarisation beyond it. The motion and its forces are only those within the cell. By the forces that set off that motion, the phonons' mean energy is 31 meV, and so the Huang–Rhys factor is 12. That makes the band 0.25 eV wide at half its height in the cold, and 0.34 eV at 300 K. The two states' parabolas cross 0.49 eV up, which is the classical barrier to capture without light. Any error in HSE06's gap passes into these energies. This capture is at the level (0/−1), 1.19 eV above the valence-band top and 0.48 eV below the conduction-band bottom. That isn't among the levels above, since the state at a charge of 0 misses being stable by 0.10 eV where it comes nearest. In that state, with one unpaired electron and 32% of the atoms' spin on one B, it has 3 Al at 2.10 to 2.31 Å and 2 As at 2.17 to 2.26 Å.", "That near the valence-band top, and at so high a charge, (+3/+1) may not lie in the gap at all, given the error of the correction for the cell's size."], "on DD-RSH-CAM": ["Our DFT code then relaxed the perfect cell and seven of the defect's structures in DD-RSH-CAM, on the same lattice. The perfect cell's atoms moved by up to 0.01 Å, which gained 0.00 eV, and the defect's structures were given the same moves beforehand. The valence-band top and the gap of 1.78 eV are DD-RSH-CAM's by our DFT code for the crystal's own cell, whose atoms were relaxed likewise, but on a k-mesh and with its symmetry kept. That hardly changed the gap. DD-RSH-CAM's share of exact exchange falls from 100% at short range to 12% at long range, which is the inverse of the crystal's electronic permittivity, and is half way between at 0.4 Å.", "The study in r²SCAN has these doubts. At a charge of +3, but for the move of the valence-band top to HSE06's, holes are bound hardly more deeply than in the perfect crystal, if at all, and may lie on the host. So that charge isn't counted. Whether a charge more positive than +1 is stable isn't known, since that turns on an energy that this method can't give. The hybrid started only from its structures, so a level beside a charge of +3 isn't settled here either.", "At each structure's end our DFT code searched for a lower electronic state, with the net spin free. The atoms were held in that search, so it can miss a state that is lower only once they have moved. For the states that count it found none more than 0.03 eV lower.", "With r²SCAN, VASP also relaxed the states that are stable or nearly so in a larger supercell, of 128 atoms whose images lie 16.2 Å apart, and corrected them likewise. That changed their energies by +0.33 eV at +3, +0.26 eV at +2, +0.16 eV at +1, +0.03 eV at 0 and +0.01 eV at −1. In that cell they and the perfect crystal were last relaxed with four k-points in place of one, which by itself changed their energies by up to 0.05 eV. DD-RSH-CAM wasn't run in that cell, and its energies at those charges are given the same changes. A still larger cell might move a level by up to as much again, either way. Any other charge takes the change of the nearest one that was repeated, or of that one's earlier structure where the larger cell chose another.", "As the Fermi level rises through the gap, the defect's charge seems to go from +3 to +1, then −1. (+3/+1) isn't settled, and came out 0.25 eV above the valence-band top and 1.53 eV below the conduction-band bottom. It takes more than one electron at once (negative U), and there the charge +2 lies 0.20 eV higher. (+1/−1) lies 1.36 eV above the valence-band top and 0.42 eV below the conduction-band bottom. It takes more than one electron at once (negative U), and there the charge 0 lies 0.10 eV higher.", "Counting from the valence-band top, the study from r²SCAN's energies, in HSE06's gap of 1.7 eV, has (+3/+1) at 0.23 eV; (+1/0) at 1.28 eV; (0/−1) at 1.29 eV. That puts (+3/+1) 1.43 eV, (+1/0) 0.38 eV and (0/−1) 0.36 eV below HSE06's conduction-band bottom. Not all of that study's levels are settled.", "At a charge of +3, it has 4 Al at 2.15 to 2.23 Å and 1 Sb at 2.30 Å, and one Al atom has moved 3.0 Å off its site, and one As and one Sb have formed a bond of 2.63 Å. At a charge of +1, it has 4 Al at 2.07 to 2.23 Å and 1 Sb at 2.31 Å, and one Al atom has moved 2.4 Å off its site, and one As and one Sb have formed a bond of 2.63 Å. At a charge of −1, it has 4 Al at 2.08 to 2.41 Å and 2 As at 2.24 to 2.30 Å, and one Al atom has moved 0.7 Å towards it.", "At a charge of −3 it can rearrange, but the best such structure that was found misses being stable by 0.63 eV where it comes nearest: it has 4 Al at 2.07 to 2.17 Å, and one As atom has moved 2.7 Å away from it, and two As have formed a bond of 2.52 Å.", "The defect's own relaxation in DD-RSH-CAM gained 0.02 eV at +3, 0.02 eV at +2, 0.02 eV at +1, 0.01 eV at 0, 0.02 eV at −1, 0.03 eV at −2 and 0.04 eV at −3.", "The following capture's numbers are only for information, and aren't settled, since one of its two states isn't counted as stable. At a charge of −1 the defect can capture a hole from the valence-band top, which frees 1.26 eV. The atoms then move, by 6.1 amu^½ Å in mass-weighted distance, and give 0.34 eV to phonons, so the emission peaks at 0.92 eV. Of that relaxation, 0.03 eV is the correction for the cell's size, mostly for the ions' polarisation beyond it. The motion and its forces are only those within the cell. By the forces that set off that motion, the phonons' mean energy is 31 meV, and so the Huang–Rhys factor is 11. That makes the band 0.24 eV wide at half its height in the cold, and 0.33 eV at 300 K. The two states' parabolas cross 0.64 eV up, which is the classical barrier to capture without light. Any error in DD-RSH-CAM's gap passes into these energies. This capture is at the level (0/−1), 1.26 eV above the valence-band top and 0.52 eV below the conduction-band bottom. That isn't among the levels above, since the state at a charge of 0 misses being stable by 0.10 eV where it comes nearest. In that state, with one unpaired electron and 32% of the atoms' spin on one B, it has 3 Al at 2.11 to 2.31 Å and 2 As at 2.17 to 2.26 Å.", "That near the valence-band top, and at so high a charge, (+3/+1) may not lie in the gap at all, given the error of the correction for the cell's size."]}, "run_times": ["HSE06 single point, with a search for lower states, in our DFT code, 2 runs (64 to 65 atoms): 132 to 238 s each on 8 vCPUs (AMD EPYC, Intel Xeon).", "HSE06 relaxation, with a search for lower states, in our DFT code, 9 runs (64 to 65 atoms): 136 to 1,228 s each on 8 vCPUs (AMD EPYC, Intel Xeon).", "HSE06 band edges of the host in our DFT code (16 atoms): 17 s on 16 vCPUs (AMD EPYC).", "HSE06 relaxation of the host's own cell in our DFT code (16 atoms): 30 s on 8 vCPUs (AMD EPYC).", "HSE06 band edges of the host in our DFT code (16 atoms): 30 s on 8 vCPUs (AMD EPYC).", "DD-RSH-CAM single point, with a search for lower states, in our DFT code, 2 runs (64 to 65 atoms): 260 to 629 s each on 8 vCPUs (AMD EPYC, Intel Xeon).", "DD-RSH-CAM relaxation, with a search for lower states, in our DFT code, 9 runs (64 to 65 atoms): 182 to 1,515 s each on 8 vCPUs (AMD EPYC, Intel Xeon).", "DD-RSH-CAM band edges of the host in our DFT code (16 atoms): 21 s on 16 vCPUs (AMD EPYC).", "DD-RSH-CAM relaxation of the host's own cell in our DFT code (16 atoms): 45 s on 8 vCPUs (AMD EPYC).", "HSE06 single point of a reference in our DFT code (12 atoms): 18 s on 8 vCPUs (AMD EPYC).", "r²SCAN single point, with a search for lower states, in our DFT code, 5 runs (64 to 65 atoms): 38 to 176 s each on 8 vCPUs (AMD EPYC, Intel Xeon).", "r²SCAN single point of a reference in our DFT code (12 atoms): 3 s on 8 vCPUs (AMD EPYC).", "G₀W₀ of the host in our DFT code (16 atoms): 87 s on 16 vCPUs (Intel Xeon).", "G₀W₀ of a doped supercell in our DFT code, 3 runs (65 atoms): 49 to 105 s each on 16 vCPUs (AMD EPYC, Intel Xeon)."]}